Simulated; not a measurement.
{"formula": "C15H15BrN4", "space_group": "P2_1/m", "property": "effective masses", "method": {"name": "r²SCAN+rVV10 without spin–orbit coupling or phonons, as the bare bands' conductivity masses, averaged over each edge's carriers at 300 K", "program": "The DFT code and BoltzTraP2 26.3.1"}, "notes": ["A carrier's mass is the harmonic mean over directions.", "The distance to the next band is the least at one k-point, among the states within 0.1 eV of the edge.", "Coordinates of k are in the reciprocal axes of the conventional cell.", "The remaining notes are on the crystal's structure and ground state.", "In a crystal of molecules, the gap in r²SCAN+rVV10 was typically 35 to 45% narrower than by G₀W₀ in our tests."], "values": {"electron_mass_mₑ": 6.4, "electron_masses_by_direction_mₑ": {"along b": 2.6, "along c": 14, "normal to the bc plane": 48}, "electron_density_of_states_mass_mₑ": 7.6, "effective_density_of_conduction_states_at_300_K_per_cm3": 5.2e+20, "conduction_bottom_at": "zone-boundary point k = (0.5, 0, −0.5)", "distance_to_the_next_conduction_band_eV": 0.0, "hole_mass_mₑ": 8.2, "hole_masses_by_direction_mₑ": {"along c": 4.6, "along b": 12, "normal to the bc plane": 14}, "hole_density_of_states_mass_mₑ": 9.5, "effective_density_of_valence_states_at_300_K_per_cm3": 7.3e+20, "valence_top_at": "Γ", "distance_to_the_next_valence_band_eV": 0.0}, "structure": {"cell": {"a": 6.93, "b": 14.848, "c": 6.767, "beta": 98.85}, "sites": [["C", "2e", 0.1266, 0.25, 0.2612], ["C", "4f", 0.0477, 0.0555, 0.7288], ["C", "4f", 0.075, 0.0847, 0.2337], ["C", "4f", 0.1391, 0.5912, 0.3146], ["C", "4f", 0.1538, 0.7045, 0.9133], ["C", "4f", 0.27, 0.0565, 0.2621], ["C", "4f", 0.2971, 0.5349, 0.3059], ["C", "4f", 0.4405, 0.115, 0.2386], ["H", "2e", 0.2579, 0.25, 0.3705], ["H", "4f", 0.1615, 0.6622, 0.3482], ["H", "4f", 0.1761, 0.0981, 0.7325], ["H", "4f", 0.2601, 0.6574, 0.983], ["H", "4f", 0.4082, 0.1593, 0.1082], ["H", "4f", 0.4438, 0.5627, 0.3277], ["H", "4f", 0.4847, 0.1573, 0.3705], ["H", "4f", 0.4341, 0.5731, 0.7795], ["N", "4f", 0.0225, 0.1771, 0.1952], ["N", "4f", 0.0788, 0.5317, 0.7676], ["Br", "2e", 0.411, 0.25, 0.7301]], "relaxed_in": "r²SCAN+rVV10", "starting_structure": "a measured one from the Crystallography Open Database"}, "ground_state": {"method": "r²SCAN+rVV10", "program": "dft", "energy_above_hull_meV_per_atom": 211, "magnetic_order": "none"}, "notes_on_the_results": {"on_the_method": {"known_error": "We have no test on crystals of molecules or on bands as narrow as its electrons' and holes', whose masses depend strongly on the functional, and whose real carriers often hop as small polarons."}}, "run_times": {"this_property": ["r²SCAN+rVV10 single point with band energies, 6 runs (70 atoms, 16 k-points): from 15 s (bands at 1 k-point) to 2.4 min (bands at 258 k-points) on 16 vCPUs (Intel Xeon), summing to 7.9 min.", "BoltzTraP2, band interpolation and Boltzmann transport (70 atoms, 8 bands, 459 irreducible k-points): 3 s on 4 vCPUs (AMD EPYC).", "Together these used 2.1 vCPU-hours."]}}